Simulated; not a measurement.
{"formula": "Sc2Nb2C3", "space_group": "C2/m", "property": "Bader charges", "method": {"name": "r²SCAN, with Bader's analysis of the density", "program": "our DFT code", "known_error": "In our tests on over 100 crystals, our DFT code's and VASP's mean charges of an element differed by 0.01 e in the median, and by about 0.3 e at most, in perchlorates, where our DFT code's match a calculation with all the electrons."}, "notes": ["Sites are numbered by element in the order of the structure's list, and are given only where an element's atoms differ by 0.05 e or more.", "A Bader charge is not an oxidation state: in a salt it's usually smaller, and in an alloy it also counts how the atoms share the space.", "Our own script averages the atoms' charges, and gives any maximum of the density on a bond between two like atoms of a non-metal or metalloid to those atoms.", "Electrons between the atoms, as in an electride, count as an atom's unless the density has a maximum there."], "values": {"mean_charges_e": {"Sc": 1.67, "Nb": 1.26, "C": -1.96}, "charges_of_unlike_sites_e": {"C1": -2.03, "C2": -1.92}, "mean_basin_volumes_Å3": {"Sc": 10.0, "Nb": 16.4, "C": 14.3}}, "structure": {"cell": {"a": 10.829, "b": 3.272, "c": 5.554, "beta": 103.31}, "sites": [["Sc", "4i", 0.3809, 0, 0.1358], ["Nb", "4i", 0.1397, 0, 0.3481], ["C", "2a", 0, 0, 0], ["C", "4i", 0.2531, 0, 0.7382]], "relaxed_in": "r²SCAN", "starting_structure": "a calculated one, made by putting other elements into a structure from the Materials Project or the Crystallography Open Database and relaxing it with the learned potential PET-OMat"}, "ground_state": {"method": "r²SCAN", "program": "our DFT code", "energy_above_hull_meV_per_atom": 65, "magnetic_order": "none"}, "notes_on_the_results": {"notes": ["The remaining notes are on the crystal's structure and ground state.", "Another structure of this formula, one built by analogy with a form of Nb₂V₂C₃, in space group C2/m too but with its atoms arranged differently, lies 62 meV per atom below the crystal."]}, "run_times": {"this_property": ["Our DFT code, r²SCAN single point with Bader charges (7 atoms, 972 k-points): 8 s on 16 vCPUs (AMD EPYC)."]}}